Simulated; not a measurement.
{"formula": "LaFeGe3", "space_group": "I4mm", "property": "electron–phonon coupling and superconductivity", "method": {"name": "An attempt at harmonic phonons and their coupling to the electrons by linear response in r²SCAN, without spin–orbit coupling, and then at the isotropic Eliashberg equations, with an assumed μ* of 0.13, the conventional value (arXiv:cond-mat/9604124), which we take at the phonons' root mean square energy", "program": "dft", "known_error": "In our tests on 39 superconductors it gave 0.3 to 5.5 times the measured transition temperature, and typically 1.3 times, on 20 its λ was typically 1.5 times the value inferred from experiment, and a few metals that hardly superconduct, or don't, got transitions of up to 12 K."}, "notes": ["The remaining notes are on the crystal's structure and ground state.", "r²SCAN puts the magnetic metals Cr, Fe and Co too low in energy beside many of their compounds, so one that has been made can seem unstable, most of all where that element is among its competing phases.", "r²SCAN can give a metal moments that are too large, or that the real one lacks, and can choose the wrong order."], "caution": "Some of these results are doubtful; see the notes after them.", "structure": {"cell": {"a": 4.404, "c": 9.913}, "sites": [["La", "2a", 0, 0, 0], ["Fe", "2a", 0, 0, 0.33], ["Ge", "2a", 0, 0, 0.5633], ["Ge", "4b", 0, 0.5, 0.2404]], "relaxed_in": "r²SCAN", "starting_structure": "a measured one from the Crystallography Open Database"}, "values": {"electron_phonon_coupling_lambda": null, "superconducting_temperature_K": null}, "ground_state": {"method": "r²SCAN", "program": "dft", "energy_above_hull_meV_per_atom": 32, "magnetic_order": "ferromagnetic"}, "notes_on_the_results": {"notes": ["No value is given. The ground state has moments, which a run in PBEsol didn't keep, and this calculation is of the crystal without them.", "The run's numbers follow all the same. They may be far off.", "The DFT code relaxed the crystal again in r²SCAN, where its volume is 2.4% smaller and its cell's proportions change by 2%. Linear response gave its harmonic phonons and their coupling to the electrons, on a mesh that stands for a supercell 12 Å wide. The electrons' smearing of 0.4 eV, with which the phonons were calculated, can hide a weak charge-density wave. For the sums over the Fermi surface, the phonons and their coupling were interpolated onto a much denser mesh.", "Coupling: λ = 0.28, with 0.48 states per eV per atom at r²SCAN's Fermi level. The phonons that couple have a logarithmic mean of 17.0 meV and a root mean square of 20.0 meV, so λ⟨ω²⟩ = 111 meV². That product goes inversely as the mass of the atoms that move, so it weighs light atoms most, and compares the strength of scattering only between crystals of like masses. The highest phonon is 39.9 meV.", "Phonons under 17.0 meV give half of λ. By wavevector, the 45% of the zone that couples most strongly gives half. The three lowest of the 15 branches give 20%. By the atoms that move, La gives 0.06, Fe gives 0.04 and Ge gives 0.17.", "Transition: the isotropic Eliashberg equations give none down to 0.1 K with an assumed repulsion of μ* = 0.13, or even 0.10.", "The coupling makes the electrons 1 + λ = 1.28 times as heavy, and with that their heat capacity over the temperature is γ = 7.16 mJ/(mol K²) per formula unit. The bands alone give a plasma energy of E = 3.1 eV and a Fermi speed of v = 0.38 × 10⁶ m/s, in the mean over directions. With no isotropic transition, no gap, penetration depth or coherence length is given.", "With an eighth of the points on the mesh for the Fermi surface, λ comes out within 1%. The full mesh's density of states is within 3% of the converged one. The phonons' own mesh wasn't refined. At q = (0.5, 0, 0.5) in the reciprocal axes of the cell that is given, where a distortion would double the primitive cell, the phonons are merely interpolated, so an instability there could be missed."]}, "run_times": {"this_property": ["r²SCAN single point, 2 runs (5 atoms): 6 s (5×5×5 k-mesh) and 13 s (972 k-points) on 4 vCPUs (AMD EPYC).", "r²SCAN relaxation (5 atoms, 400 k-points, 6 steps): 12 s on 4 vCPUs (AMD EPYC).", "r²SCAN DFPT electron–phonon coupling with its ground state, Boltzmann resistivity and Eliashberg equations (5 atoms, 432 k-points, 16-point q-mesh, 8,192-point fine k- and q-mesh): 31 min on 16 vCPUs (AMD EPYC).", "Together these used 8.3 vCPU-hours."]}}